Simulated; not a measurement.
{"formula": "RbK2Br3", "space_group": "Immm", "property": "band gap", "method": {"name": "HSE06, without phonons or spin–orbit coupling, but for the values that name the coupling", "program": "dft"}, "notes": ["The change that spin–orbit coupling makes to the gap is from HSE06 made self-consistent with it."], "structure": {"cell": {"a": 4.69, "b": 6.66, "c": 14.105}, "sites": [["Rb", "2a", 0, 0, 0], ["K", "4i", 0, 0, 0.3344], ["Br", "2d", 0.5, 0, 0.5], ["Br", "4j", 0.5, 0, 0.174]], "relaxed_in": "r²SCAN+rVV10", "starting_structure": "a calculated one from the Alexandria database"}, "values": {"band_gap_eV": 5.61, "gap_type": "direct", "valence_top_at": "Γ", "conduction_bottom_at": "Γ", "least_direct_gap_eV": 5.61, "band_gap_with_spin_orbit_eV": 5.44, "least_direct_gap_with_spin_orbit_eV": 5.44}, "ground_state": {"method": "r²SCAN+rVV10", "program": "dft", "energy_above_hull_meV_per_atom": 5, "band_gap_eV": 4.96, "magnetic_order": "none"}, "notes_on_the_results": {"on_the_method": {"known_error": "In our tests on ten ionic halides to which it gave 4 to 6 eV, HSE06 was 1.1 to 2.6 eV narrower than the measured band gap."}}, "run_times": {"this_property": ["HSE06 single point with band energies (6 atoms, 32 k-points, bands at 3 k-points): 12 s on 16 vCPUs (Intel Xeon).", "r²SCAN+SOC single point with band energies (6 atoms, 24 k-points, with a search for the band edges over many further k-points): 8 s on 16 vCPUs (Intel Xeon).", "HSE06+SOC single point (6 atoms, 32 k-points): 37 s on 16 vCPUs (Intel Xeon).", "r²SCAN single point, 2 runs (6 atoms): 4 s (48 k-points) and 6 s (200 k-points) on 4 vCPUs (Intel Xeon).", "r²SCAN single point with band energies, 2 runs (6 atoms, 48 k-points): 5 s (bands at 4 k-points) and 12 s (bands at 78 k-points) on 4 vCPUs (Intel Xeon).", "Together these used 17 vCPU-minutes."]}}